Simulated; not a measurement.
{"formula": "YScAg", "space_group": "I4mm", "property": "optical response and colour of a metal", "method": {"name": "r²SCAN", "program": "dft", "known_error": "In our tests on 21 metals, its reflectance near 633 nm missed the measured one by 4 percentage points in the median, but by 19 to 28 in copper, TiN and AuAl₂, and in an earlier test by 38 in VN."}, "notes": ["The spectrum is that of independent particles, without local fields or spin–orbit coupling. The free electrons' damping isn't calculated, but taken as 0.1 eV. The transitions between bands are smeared by 0.1 eV, and their lifetimes, which would smooth peaks and dips, are left out.", "A reflectance is a flat surface's at normal incidence, and the colour is that of its mirror reflection in daylight. They and ε are means over polarisations. The film is free-standing and has that mean ε, and the sunlight is AM1.5G. The sphere is far smaller than the wavelength, and a value for a range is a mean over photon energy. The dip is the lowest clear local minimum from 390 to 750 nm, and its place is only rough.", "r²SCAN puts the filled d bands of Ag too high, so any transitions from them begin too low, in a true metal by some tenths of an eV. These are the figures of the magnetic order that is given, and can change much with that order. The plasma energy and colour can be far off if the moments are false.", "The lowest plasmon is taken as the first energy at which ε₁ rises through zero with an ε₂ under 2, or under 5 if that zero is sharp. The strongest peak of energy loss can lie far higher. Over 8 eV ε₁ often grazes zero, so the plasmon can be many eV wide, and another zero could have counted. Its energy hasn't been tested against measurement.", "The remaining notes are on the crystal's structure and ground state.", "r²SCAN can give a metal moments that are too large, or that the real one lacks, and can choose the wrong order."], "caution": "The crystal's structure or ground state is in some doubt; see the notes after the results.", "structure": {"cell": {"a": 3.524, "c": 11.716}, "sites": [["Y", "2a", 0, 0, 0], ["Sc", "2a", 0, 0, 0.3], ["Ag", "2a", 0, 0, 0.6689]], "relaxed_in": "r²SCAN", "starting_structure": "a calculated one from the Alexandria database"}, "values": {"unscreened_plasma_energy_of_free_electrons_eV": 3.43, "least_unscreened_plasma_energy_over_polarisations_eV": 2.13, "polarisation_of_plasmon_and_onset": "across c", "lowest_plasmon_eV": 11.78, "interband_onset_eV": null, "reflectance_percent": {"450 nm": 54, "550 nm": 55, "633 nm": 50, "650 nm": 49}, "permittivity_at_633_nm": {"ε1": 1.5, "ε2": 18}, "dip_in_reflectance": {"wavelength_nm": 690, "reflectance_percent": 48}, "interband_ε2": {"0.5 eV": 54, "0.75 eV": 31, "1 eV": 21, "1.25 eV": 21, "1.5 eV": 16, "2 eV": 18, "3 eV": 6.4, "5 eV": 3.9}, "colour_CIELAB": {"L*": 79, "a*": -4, "b*": 1, "C*": 4}, "sunlight_absorbed_by_an_opaque_piece_percent": 45, "daylight_through_a_10_nm_film_percent": 27, "width_of_hyperbolic_range_eV": 0.0, "absorption_of_a_small_sphere_in_water_um2_per_um3": {"400 to 700 nm": 24, "700 to 1350 nm": 7.7}, "mean_interband_ε2_from_800_to_2500_nm": 27}, "ground_state": {"method": "r²SCAN", "program": "dft", "energy_above_hull_meV_per_atom": 58, "magnetic_order": "ferromagnetic", "kind_of_order_is_decided_in_this_method": false}, "notes_on_the_results": {"notes": ["The free electrons' plasma energy is 3.43 eV (3.9 across c and 2.1 along c). The plasmon is given for light polarised across c, where the crystal conducts best. That polarisation's ε₁ first rises through zero at 1.60 eV, but with an ε₂ of 13 that is too damped to count as a plasmon. The lowest zero that is sharp, or has little loss, is the plasmon at 11.78 eV.", "Up to 8 eV, the mean ε₂ of the transitions between bands has a local peak of 6.6 at 6.1 eV. For light polarised across c, the ε₂ of the transitions between bands is already over 1 at 0.3 eV, the lowest energy that is looked at, so no onset is given. A clear window, in which it stays under 1 just above the plasmon, is looked for only where the plasmon lies under 5 eV.", "Between 0.5 and 5 eV, a small sphere of it in water absorbs with its most prominent peak at 4.60 eV, where its cross-section for each volume is 76 μm² per μm³ and ε is −0.55 + 3.1i for the polarisation that absorbs most. The sphere's plasmon needs ε₁ near −3.5 and a small ε₂.", "From 3.38 eV to 3.93 eV, ε₁ is negative for one polarisation and positive for another, and that is the widest of several such stretches. But to count as hyperbolic it has to be larger in size than ε₂ in both, and no such range is 0.05 eV wide. Within that stretch it comes nearest at 3.60 eV, where ε is 0.83 + 6.3i across c and −3.0 + 7.3i along c.", "The remaining notes are on the crystal's structure and ground state.", "The magnetic order is undecided, since the lowest states are too close to rank with confidence."]}, "run_times": {"this_property": ["r²SCAN single point with independent-particle optics (3 atoms, 3,200 k-points, 1,600-point k-mesh for the optics, 54 bands, k·p interpolation between the k-points, spin-polarised): 1.9 min on 4 vCPUs (AMD EPYC)."]}}